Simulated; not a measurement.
{"formula": "Ca2Hf7O16", "space_group": "R-3", "property": "Seebeck coefficient against doping and temperature", "of": {"carriers": "electrons"}, "method": {"name": "Boltzmann equation at a constant relaxation time, on r²SCAN's bands with spin–orbit coupling", "program": "The DFT code and BoltzTraP2 26.3.1", "known_error": "In our only tests with gaps over 1 eV in r²SCAN, on three oxides and TiCoSb, whose gaps reach 2.2 eV, it fell short of all 14 measured coefficients, typically by a third. Our checks add no k-points between the lines that a note describes, so a value can occasionally be off by several times what they show, above all where many bands cross near an edge, as in a supercell."}, "notes": ["Each mass is that of one parabolic band with as many electrons and the same conductivity or Seebeck coefficient.", "The values without an axis are for grains of all orientations side by side.", "While one sign of carrier conducts, the coefficient depends on how the relaxation time changes with energy, and not on its length. The second set of values has scattering in proportion to the density of states, which in doped crystals missed measurements by more, nearly always falling short, and sometimes had the wrong sign.", "Doping only moves the Fermi level in the static crystal's bands, which is crude at 10²¹ per cm³. Phonon drag and polarons are left out, and whether the crystal can be so doped or so heated isn't calculated.", "The remaining notes are on the crystal's structure and ground state.", "The gap in r²SCAN is typically 20 to 30% too narrow, by our tests."], "caution": "Some of these results are doubtful; see the notes after them.", "structure": {"cell": {"a": 6.327, "c": 26.355}, "sites": [["Ca", "6c", 0, 0, 0.3333], ["Hf", "3a", 0, 0, 0], ["Hf", "18f", 0.0016, 0.3725, 0.8859], ["O", "6c", 0, 0, 0.238], ["O", "6c", 0, 0, 0.4263], ["O", "18f", 0.0076, 0.2882, 0.9596], ["O", "18f", 0.0135, 0.2876, 0.1361]], "relaxed_in": "r²SCAN", "starting_structure": "a calculated one from the Materials Project"}, "values": {"net_doping_per_cm3": [1e+18, 1e+19, 1e+20, 1e+21], "seebeck_coefficient_microvolt_per_K": {"300 K": [-731, -532, -333, -129], "600 K": [-764, -565, -366, -162], "900 K": [-792, -593, -394, -195]}, "seebeck_coefficient_with_scattering_by_density_of_states_microvolt_per_K": {"300 K": [-726, -528, -329, -125], "600 K": [-765, -566, -368, -166], "900 K": [-801, -602, -404, -206]}, "seebeck_coefficient_by_axis_microvolt_per_K": {"a": {"300 K": [-732, -534, -335, -130], "600 K": [-766, -567, -368, -165], "900 K": [-793, -594, -396, -196]}, "c": {"300 K": [-729, -531, -332, -128], "600 K": [-761, -563, -364, -159], "900 K": [-790, -591, -393, -193]}}, "conductivity_over_relaxation_time_1e18_per_ohm_m_s": {"300 K": [0.006, 0.06, 0.59, 5.2], "600 K": [0.004, 0.04, 0.39, 3.5], "900 K": [0.003, 0.03, 0.3, 2.7]}, "conductivity_over_relaxation_time_by_axis_1e18_per_ohm_m_s": {"a": {"300 K": [0.005, 0.05, 0.5, 4.4], "600 K": [0.0034, 0.034, 0.34, 3.0], "900 K": [0.0026, 0.026, 0.25, 2.3]}, "c": {"300 K": [0.0079, 0.078, 0.78, 6.8], "600 K": [0.0052, 0.052, 0.51, 4.5], "900 K": [0.0038, 0.038, 0.38, 3.4]}}, "fermi_level_above_the_conduction_band_bottom_eV": {"300 K": [-0.17, -0.12, -0.05, 0.02], "600 K": [-0.39, -0.27, -0.15, -0.02], "900 K": [-0.61, -0.44, -0.26, -0.06]}, "conductivity_mass_in_electron_masses": {"300 K": [4.7, 4.7, 4.8, 5.4], "600 K": [7.1, 7.1, 7.2, 8.1], "900 K": [9.4, 9.4, 9.5, 11]}, "seebeck_mass_in_electron_masses": {"300 K": [6.3, 6.3, 6.2, 5.0], "600 K": [4.1, 4.0, 4.0, 3.4], "900 K": [3.4, 3.4, 3.3, 3.1]}, "highest_power_factor_over_relaxation_time_1e10_W_per_m_K2_s": {"300 K": 10, "600 K": 9.7, "900 K": 10}, "doping_at_that_power_factor_per_cm3": {"300 K": 5e+20, "600 K": 7e+20, "900 K": 1e+21}, "seebeck_coefficient_at_that_power_factor_microvolt_per_K": {"300 K": -188, "600 K": -201, "900 K": -195}, "gap_of_these_bands_eV": 4.9}, "ground_state": {"method": "r²SCAN", "program": "dft", "energy_above_hull_meV_per_atom": 3, "magnetic_order": "none"}, "notes_on_the_results": {"notes": ["The bands have a gap of 4.90 eV, against a gap of 4.91 eV without spin–orbit coupling.", "Within 0.3 eV of their bottom, the conduction bands have minima at the zone-boundary point k = (0, 0.5, 1) (one valley), at Γ (one valley, 0.06 eV higher) and at a point near k = (0.29, 0.32, 1.26) (2 valleys, 0.18 eV higher). Here k is in the reciprocal axes of the conventional cell. Valleys with a barrier of under 15 meV between them count as one. Where two bands cross, the interpolation can make the crossing look like a valley.", "The sums count the calculated bands' states within 1.2 eV of the band edges, with BoltzTraP2's limit on the Fermi function's argument (fd._FD_XMAX) set to 60. For the second set, our script finds the mean squared velocity at each energy in bins of 0.005 meV, on up to eight randomly shifted k-meshes.", "BoltzTraP2 interpolated the bands from 370 k-points that symmetry leaves distinct, and misses further points near the edges by about 1 meV. The crystal's lattice planes lie up to 8.8 Å apart, so each k-point near a band edge was put on a line of 16 across the zone, at right angles to those planes. As a check, the sums were repeated with lines of half as many, and with a Fourier series that is smoother from one line to the next, each time with other random shifts. That changes the given tables of Seebeck coefficients and conductivities by 1% or less, with a coefficient's size taken as at least 86 μV/K and at most 500.", "The highest power factor is sought among the dopings of 10¹⁷ to 10²¹ per cm³ that give the coefficient the carriers' own sign, and leave the Fermi level within 0.5 eV of the gap. At 900 K it is still rising at one of those limits."]}, "run_times": {"this_property": ["r²SCAN+SOC single point with band energies, 5 runs (25 atoms, 32 k-points): from 46 s (bands at 35 k-points) to 4.7 min (bands at 100 k-points) on 16 vCPUs, summing to 12 min.", "BoltzTraP2, band interpolation and Boltzmann transport, 3 runs (25 atoms, 22 bands): from 32 s (186 irreducible k-points) to 34 s (370 irreducible k-points) on 4 vCPUs (AMD EPYC), summing to 99 s.", "BoltzTraP2, band interpolation and search for valleys (25 atoms, 22 bands, 76 irreducible k-points): 2 s on 4 vCPUs (Intel Xeon).", "Together these used 3.4 vCPU-hours."]}}